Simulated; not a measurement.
{"formula": "Tl2C2O4", "space_group": "P2_1/c", "property": "lattice thermal conductivity", "of": {"temperature_K": 600}, "method": {"name": "the phonons' Boltzmann equation by relaxation times, with three-phonon and isotope scattering, and wave-like tunnelling between branches, on forces from r²SCAN+rVV10", "program": "The DFT code and phono3py 4.13, with our own scripts for the force constants", "known_error": "In our tests near 300 K, some in PBEsol, crystals that were too anharmonic for this method or had imaginary modes came out at 0.3 to 4 times the measured value."}, "notes": ["Wavevectors q are in the reciprocal axes of the conventional cell.", "The vibrations are calculated without spin–orbit coupling, which can shift them with such heavy atoms.", "The remaining notes are on the crystal's structure and ground state.", "The gap in r²SCAN+rVV10 is typically 20 to 30% too narrow, by our tests."], "caution": "Some of these results are doubtful; see the notes after them.", "values": {"conductivity_W_per_m_K": null}, "structure": {"cell": {"a": 6.634, "b": 5.704, "c": 6.51, "beta": 98.07}, "sites": [["Tl", "4e", 0.1817, 0.0633, 0.3252], ["C", "4e", 0.43, 0.598, 0.4457], ["O", "4e", 0.2416, 0.5788, 0.4473], ["O", "4e", 0.4849, 0.2354, 0.6359]], "relaxed_in": "r²SCAN+rVV10", "starting_structure": "a measured one from the Crystallography Open Database"}, "ground_state": {"method": "r²SCAN+rVV10", "program": "dft", "energy_above_hull_meV_per_atom": 39, "magnetic_order": "none"}, "notes_on_the_results": {"notes": ["The conductivity isn't settled, since the fitted force constants give imaginary phonons, among them a long sound wave of 1i cm⁻¹ at q = (0, 1/12, 0) (in the Brillouin zone of P2_1/c), moving the atoms mostly along a, with 82% of its kinetic energy on Tl and 13% on O, which may be the fit's error or a real instability.", "With the imaginary modes simply left out, phono3py gives 0.62 W/(m K) at 600 K, as a mean over directions, with principal values from 0.57 to 0.69. That is by relaxation times and tunnelling, and without four-phonon scattering. It may be far off, and counts as no value. In our test in DFT, five real crystals with modes of up to 110i cm⁻¹ came out at 0.3 to 1.9 times their measured conductivities.", "A separate calculation of its harmonic spectrum, by frozen waves, found no imaginary mode at its own wavevectors."]}, "run_times": {"this_property": ["Drawing of randomly displaced supercells: 1 s on 4 vCPUs (AMD EPYC).", "r²SCAN+rVV10 single point, 88 runs: from 5 s (64 atoms, 4 k-points) to 17 s (80 atoms, 2×2×2 k-mesh) on 16 vCPUs (AMD EPYC), summing to 14 min.", "r²SCAN+rVV10 single point, 2 runs (48 atoms, 4 k-points): 18 s each on 4 vCPUs (AMD EPYC).", "r²SCAN DFPT permittivity and Born charges with their ground state (16 atoms, 36 k-points, further k-points of its own for the field's response): 13 s on 16 vCPUs (AMD EPYC).", "phono3py, harmonic phonons, after a fit of force constants to given forces (16 atoms, 441 q-points): 1.7 min on 16 vCPUs (AMD EPYC).", "phono3py, phonon Boltzmann transport by relaxation times with three-phonon scattering, after a fit of force constants to given forces (16 atoms, 441 q-points): 4.0 min on 16 vCPUs (AMD EPYC).", "Together these used 5.5 vCPU-hours."]}}